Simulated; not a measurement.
{"material": "amorphous SiO₂/largely crystalline HfO₂ with an oxide layer of 75% In and 25% Ca", "family": "dipole layers between amorphous silica and largely crystalline hafnia", "design": {"dopant": "Ca", "codopant": "In", "share": 75}, "added_cations_1e14_per_cm2": {"Ca": 1.81, "In": 5.44}, "method": "Learned potentials made this structure. NEP89 quenched the two films, and PET-MAD relaxed them, and then, with every mass set to 25 u, melted the middle of the stack at 5000 K, held it at 3200 K for 4.5 ps, cooled it to 1400 K in 9 ps and then to 100 K, and relaxed it. r²SCAN at 500 eV (PAW, Γ point, dipole correction) then relaxed it for up to 12 steps, towards 0.12 eV/Å. Atoms tagged 0 stayed where the potentials put them, and those tagged 2 moved as one body. The undoped stacks' and crystalline oxides' values were calculated beforehand in the DFT code, with the same PAW files. A threshold shift is the vacuum step of a blank, which is the same stack with a layer of HfO₂, less this stack's.", "check_against_measurements": "This method missed its check: for six elements, differences between mean shifts were 0.32 V off, where 0.25 was allowed and predicting no change gives 0.44. That supports a large change's direction, and not its size. The other quantities are unchecked. No measured shift was compared for Ca. No measured shift was compared for In.", "limits": "There is no silicon channel, gate metal or fixed charge, and the layer was put at the interface by hand. The potentials have no explicit long-range electrostatics. PET-MAD's energies favour large dipoles more than r²SCAN's do, so it probably exaggerates differences between layers. The slab's free faces can set its gap. The melt's height is fixed by an assumed volume for each oxide, which the added thickness mostly repeats.", "note": "This is one small glass. Its step scatters from glass to glass by 0.6 to 1.2 V, depending on the layer, so only the mean of many is a prediction. A state's shares are as the DFT code divides it among the atoms, and another division would give other shares.", "zero_of_the_shifts": "The blank only adds HfO₂ to HfO₂, which should shift nothing, yet its vacuum step lies 0.26 ± 0.05 V from that of the stack with no layer, for an unknown cause. So the zero of these shifts is unsure by about that much, and those from the blank were mostly more negative than the measured ones.", "threshold_shift_of_all_cells_V": {"mean": -0.485, "standard_error": 0.079, "cells": 127, "mean_from_the_stack_with_no_layer": -0.219}, "r2SCAN": {"vacuum_step_hafnia_less_silica_eV": -1.19, "slab_gap_eV": 2.926, "highest_filled_state_shares": {"O": 0.95, "Si": 0.04, "Hf": 0.0, "In": 0.0, "Ca": 0.02}, "lowest_empty_state_shares": {"O": 0.56, "Si": 0.05, "Hf": 0.03, "In": 0.34, "Ca": 0.01}, "threshold_shift_V": 0.394, "largest_force_left_eV_per_angstrom": 0.154, "dopants": {"Ca": {"effective_coordination_number": 4.2, "oxygen_bond_angstrom": 2.443, "share_of_its_oxygens_on_Si": 0.64, "share_of_its_oxygens_on_Hf": 0.55}, "In": {"effective_coordination_number": 4.88, "oxygen_bond_angstrom": 2.14, "share_of_its_oxygens_on_Si": 0.56, "share_of_its_oxygens_on_Hf": 0.48}}, "Si_O_Si_bridges": 41, "oxygens_on_one_Si": 14, "O_O_bonds": 0}, "structure_from_the_learned_potentials": {"cell_angstrom": [10.5, 10.5, 29.0], "elements": "O Si O O Si O O O Si O O O Si Si O O Si O O Si Si Si O O O O O O O Si Si O O Si O Si Si O Si O O O O O O O Si O O Si O Si O Si O Si O O O Si O O O Si O O Si Si O O O O O O Hf O O Hf O Hf O Hf O O Hf O O O O O O Hf O O Hf Hf O O Hf O Hf O O O O O O Hf Hf Hf O Hf O Hf Hf O Hf O O O O Hf O O O Hf Hf O O Hf O O O Hf O O Hf O O O Hf O O O O O O In Ca In O In In O O O Ca O O In In O O", "tags": "1110100111100111100000000110110111001101000010001111101001101001000010112221222212112121221121211111221121111122211211221122122112221211122212211111111111111111111", "positions_angstrom": [[6.572, 6.409, 12.77], [7.515, 7.636, 12.153], [5.98, 6.193, 9.209], [5.727, 4.44, 7.422], [6.007, 6.266, 14.305], [9.86, 3.636, 6.022], [4.069, 10.345, 7.76], [8.977, 7.393, 12.857], [8.465, 1.732, 15.155], [7.311, 1.771, 16.366], [5.081, 7.651, 14.358], [3.89, 1.062, 5.418], [5.192, 7.603, 6.206], [7.018, 2.75, 12.738], [1.004, 4.76, 10.06], [3.268, 5.663, 9.05], [1.692, 5.99, 9.257], [2.062, 2.992, 5.77], [9.553, 6.292, 6.18], [6.739, 4.906, 8.579], [4.602, 10.347, 6.215], [10.162, 10.208, 6.648], [0.714, 2.523, 7.958], [4.682, 3.587, 5.334], [3.867, 2.398, 7.676], [6.683, 8.983, 12.658], [2.057, 0.719, 12.449], [0.279, 1.008, 5.85], [8.73, 2.032, 9.171], [8.55, 8.682, 9.549], [3.622, 2.554, 6.057], [9.501, 9.46, 10.56], [5.009, 5.036, 14.633], [5.831, 9.129, 14.015], [6.201, 0.14, 6.383], [4.479, 6.776, 9.05], [2.829, 7.217, 11.402], [0.662, 1.557, 10.37], [4.22, 1.172, 8.702], [3.257, 1.157, 10.009], [7.399, 4.626, 5.446], [4.439, 8.884, 5.508], [8.222, 4.952, 7.893], [5.248, 6.187, 5.411], [5.824, 1.414, 9.188], [1.017, 6.368, 7.887], [5.783, 4.693, 5.829], [9.318, 7.638, 8.515], [1.594, 7.239, 10.338], [1.45, 4.528, 11.598], [5.385, 2.822, 12.845], [2.122, 1.585, 11.1], [10.38, 8.327, 16.4], [8.778, 4.847, 6.346], [4.433, 10.012, 14.191], [7.301, 9.563, 6.885], [8.658, 9.953, 6.107], [9.43, 3.05, 15.285], [2.423, 8.145, 12.63], [10.303, 7.266, 7.271], [7.342, 1.927, 11.366], [10.142, 0.188, 8.202], [4.367, 7.405, 7.576], [7.187, 2.194, 9.79], [7.586, 9.566, 8.488], [0.325, 8.695, 6.617], [10.347, 1.604, 8.969], [0.586, 2.57, 6.342], [0.355, 4.632, 12.701], [6.732, 8.081, 6.483], [7.599, 7.745, 10.546], [4.157, 7.552, 10.495], [8.806, 9.479, 21.652], [5.307, 6.757, 21.851], [1.808, 8.231, 23.237], [2.731, 7.086, 16.162], [3.549, 1.835, 23.661], [0.054, 0.394, 22.131], [5.3, 4.227, 21.654], [0.054, 5.643, 22.138], [0.062, 5.208, 20.003], [5.309, 8.23, 23.241], [7.012, 5.484, 20.061], [2.399, 3.271, 14.484], [7.055, 0.393, 22.138], [0.102, 10.346, 20.112], [7.053, 1.832, 23.666], [3.924, 3.318, 18.412], [0.057, 9.526, 23.604], [1.805, 6.756, 21.849], [4.841, 8.806, 17.429], [8.727, 4.54, 19.453], [1.803, 1.507, 21.845], [10.493, 5.548, 15.417], [8.801, 2.979, 23.242], [1.561, 8.896, 19.601], [3.62, 0.413, 19.905], [8.864, 5.86, 17.867], [0.791, 3.615, 15.765], [1.827, 10.054, 17.984], [1.801, 2.978, 23.238], [7.06, 9.526, 23.614], [1.619, 2.458, 19.308], [7.513, 1.675, 13.864], [3.556, 7.086, 23.661], [7.186, 6.325, 15.418], [3.521, 5.424, 19.995], [5.279, 4.476, 19.488], [7.629, 1.563, 18.413], [3.71, 7.187, 17.89], [0.053, 1.832, 23.662], [3.555, 5.643, 22.136], [8.806, 6.757, 21.85], [2.872, 1.449, 18.244], [1.831, 4.368, 19.416], [8.804, 1.51, 21.849], [0.224, 10.276, 16.531], [1.264, 1.756, 16.571], [3.559, 9.529, 23.612], [0.058, 7.084, 23.665], [9.124, 2.719, 18.978], [8.875, 9.364, 19.544], [5.312, 9.477, 21.656], [5.305, 1.506, 21.852], [6.69, 3.418, 18.507], [8.808, 8.23, 23.239], [7.054, 5.642, 22.139], [1.803, 6.968, 18.576], [6.798, 9.49, 15.241], [3.554, 0.393, 22.135], [7.044, 4.275, 23.615], [1.811, 9.478, 21.651], [3.652, 8.324, 19.621], [5.301, 2.981, 23.24], [7.193, 0.259, 20.026], [9.012, 0.058, 17.899], [5.268, 9.631, 19.413], [8.795, 4.229, 21.657], [7.058, 7.083, 23.666], [1.801, 4.228, 21.655], [0.215, 6.621, 17.268], [0.046, 4.275, 23.611], [3.55, 4.278, 23.612], [10.215, 7.995, 19.103], [2.796, 5.587, 11.966], [2.396, 3.163, 11.599], [1.208, 4.604, 17.471], [3.87, 4.058, 13.194], [5.329, 3.439, 16.482], [2.712, 1.124, 14.486], [3.966, 1.51, 16.185], [2.94, 8.358, 14.634], [7.097, 6.944, 17.434], [7.817, 4.115, 13.008], [7.079, 8.393, 18.905], [9.463, 0.474, 15.156], [0.139, 9.322, 12.354], [5.602, 0.772, 18.216], [5.273, 5.832, 17.865], [9.203, 5.435, 13.752], [5.487, 0.092, 16.29], [6.807, 3.779, 9.71], [1.609, 9.928, 14.955]]}, "structure_after_r2SCAN": {"cell_angstrom": [10.5, 10.5, 29.0], "elements": "O Si O O Si O O O Si O O O Si Si O O Si O O Si Si Si O O O O O O O Si Si O O Si O Si Si O Si O O O O O O O Si O O Si O Si O Si O Si O O O Si O O O Si O O Si Si O O O O O O Hf O O Hf O Hf O Hf O O Hf O O O O O O Hf O O Hf Hf O O Hf O Hf O O O O O O Hf Hf Hf O Hf O Hf Hf O Hf O O O O Hf O O O Hf Hf O O Hf O O O Hf O O Hf O O O Hf O O O O O O In Ca In O In In O O O Ca O O In In O O", "tags": "1110100111100111100000000110110111001101000010001111101001101001000010112221222212112121221121211111221121111122211211221122122112221211122212211111111111111111111", "positions_angstrom": [[6.642, 6.222, 12.415], [7.7, 7.422, 11.986], [5.97, 6.176, 9.211], [5.727, 4.44, 7.422], [6.209, 5.96, 13.968], [9.86, 3.636, 6.022], [4.069, 10.345, 7.76], [9.147, 7.052, 12.619], [8.72, 1.569, 14.839], [7.566, 1.575, 16.052], [5.337, 7.365, 14.22], [3.89, 1.062, 5.418], [5.192, 7.603, 6.206], [6.991, 2.489, 12.671], [0.976, 4.765, 10.031], [3.27, 5.654, 9.042], [1.694, 5.991, 9.251], [2.062, 2.992, 5.77], [9.553, 6.292, 6.18], [6.739, 4.906, 8.579], [4.602, 10.347, 6.215], [10.162, 10.208, 6.648], [0.714, 2.523, 7.958], [4.682, 3.587, 5.334], [3.867, 2.398, 7.676], [7.109, 8.766, 12.746], [2.091, 0.755, 12.419], [0.279, 1.008, 5.85], [8.736, 2.052, 9.105], [8.583, 8.703, 9.531], [3.622, 2.554, 6.057], [9.495, 9.451, 10.604], [5.139, 4.834, 14.346], [6.218, 8.766, 14.068], [6.201, 0.14, 6.383], [4.479, 6.776, 9.05], [2.83, 7.201, 11.376], [0.656, 1.56, 10.366], [4.22, 1.172, 8.702], [3.256, 1.09, 9.985], [7.399, 4.626, 5.446], [4.439, 8.884, 5.508], [8.222, 4.952, 7.893], [5.248, 6.187, 5.411], [5.821, 1.417, 9.122], [1.017, 6.368, 7.887], [5.783, 4.693, 5.829], [9.318, 7.638, 8.515], [1.6, 7.24, 10.315], [1.463, 4.465, 11.54], [5.361, 2.447, 12.878], [2.131, 1.562, 11.05], [10.664, 8.308, 16.013], [8.778, 4.847, 6.346], [4.951, 9.804, 14.165], [7.301, 9.563, 6.885], [8.658, 9.953, 6.107], [9.591, 2.946, 14.973], [2.5, 8.128, 12.611], [10.303, 7.266, 7.271], [7.33, 1.819, 11.244], [10.142, 0.188, 8.202], [4.367, 7.405, 7.576], [7.187, 2.179, 9.7], [7.586, 9.566, 8.488], [0.325, 8.695, 6.617], [10.347, 1.604, 8.969], [0.586, 2.57, 6.342], [0.363, 4.319, 12.638], [6.732, 8.081, 6.483], [7.622, 7.707, 10.42], [4.163, 7.543, 10.483], [9.119, 9.525, 21.295], [5.62, 6.802, 21.494], [2.121, 8.277, 22.88], [2.915, 6.989, 15.988], [3.862, 1.881, 23.304], [0.367, 0.44, 21.774], [5.613, 4.273, 21.298], [0.367, 5.689, 21.781], [0.379, 5.251, 19.636], [5.622, 8.276, 22.885], [7.332, 5.498, 19.713], [2.577, 3.32, 14.29], [7.368, 0.438, 21.781], [0.387, 10.364, 19.763], [7.366, 1.878, 23.309], [4.123, 3.391, 18.096], [0.37, 9.572, 23.247], [2.118, 6.802, 21.492], [4.974, 8.839, 17.165], [9.062, 4.644, 19.068], [2.117, 1.553, 21.488], [10.649, 5.498, 15.184], [9.114, 3.025, 22.885], [1.845, 8.915, 19.291], [3.899, 0.44, 19.592], [9.1, 5.972, 17.498], [0.962, 3.63, 15.48], [2.117, 10.065, 17.676], [2.114, 3.024, 22.881], [7.373, 9.572, 23.257], [1.877, 2.442, 18.962], [7.694, 1.36, 13.616], [3.87, 7.132, 23.304], [7.459, 6.005, 15.008], [3.852, 5.51, 19.599], [5.614, 4.554, 19.113], [7.902, 1.598, 18.097], [3.979, 7.151, 17.695], [0.366, 1.877, 23.305], [3.868, 5.689, 21.779], [9.119, 6.803, 21.493], [3.183, 1.447, 17.951], [2.168, 4.338, 19.069], [9.117, 1.555, 21.492], [0.49, 10.241, 16.291], [1.474, 1.728, 16.219], [3.872, 9.574, 23.256], [0.371, 7.13, 23.308], [9.385, 2.823, 18.518], [9.147, 9.389, 19.207], [5.625, 9.523, 21.299], [5.618, 1.551, 21.495], [6.882, 3.392, 18.11], [9.121, 8.276, 22.882], [7.367, 5.688, 21.782], [2.067, 6.996, 18.346], [7.108, 8.923, 15.429], [3.867, 0.439, 21.778], [7.358, 4.32, 23.259], [2.124, 9.524, 21.294], [3.935, 8.344, 19.38], [5.614, 3.026, 22.884], [7.509, 0.322, 19.686], [9.302, 0.092, 17.57], [5.55, 9.628, 19.096], [9.108, 4.275, 21.301], [7.372, 7.128, 23.31], [2.114, 4.273, 21.298], [0.531, 6.651, 16.965], [0.36, 4.32, 23.255], [3.863, 4.324, 23.256], [10.479, 8.05, 18.7], [2.759, 5.56, 11.921], [2.494, 3.155, 11.422], [1.455, 4.604, 17.171], [3.996, 3.937, 12.901], [5.526, 3.398, 16.165], [2.822, 1.189, 14.384], [4.214, 1.473, 15.935], [3.24, 8.326, 14.531], [7.387, 7.142, 16.89], [7.632, 3.912, 13.071], [7.333, 8.457, 18.55], [9.767, 0.34, 14.759], [0.04, 9.312, 12.523], [5.84, 0.794, 17.928], [5.634, 5.913, 17.514], [9.212, 5.174, 13.674], [5.797, 0.055, 16.026], [6.804, 3.765, 9.699], [1.938, 9.887, 14.799]]}, "run_times": ["melt and quench of 2 cells with the learned potential PET-MAD, 64 runs (163 atoms): 2,152 to 5,158 s each on 4 vCPUs (AMD EPYC, Intel Xeon).", "r²SCAN relaxation, 127 runs (163 atoms): 127 to 1,056 s each on 16 vCPUs (AMD EPYC, Intel Xeon).", "HSE06 single point, 4 runs (163 atoms): 449 to 488 s each on 16 vCPUs (AMD EPYC)."]}